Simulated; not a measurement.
{"formula": "Gd4PtCd", "space_group": "F-43m", "property": "magnetic ground state among collinear orders", "method": {"name": "r²SCAN", "program": "dft", "known_error": "On compounds whose moments are Gd's in our tests, it told rightly whether a magnet has a net moment or is an antiferromagnet in 74 of 88, and gave a net moment to 14 of the 68 antiferromagnets. Its competing phases and elements may have used any of our builds. Put on one zero, their energies agreed within 0.13 meV per atom in nine of ten, but about one magnetic run in fifty ended in another state."}, "notes": ["The moments are spins alone, and a site's is that within a sphere whose radius is about 0.4 of its atom's shortest bond.", "A label such as Gd1 counts that element's sites, in the structure's order.", "The values with spin–orbit coupling rest on a further run, with no atom moved and the spins started along c. All the others leave it out.", "The polarisation is averaged over about 0.1 eV.", "r²SCAN can choose the wrong magnetic order in a metal."], "caution": "Some of these results are doubtful; see the notes after them.", "values": {"magnetic_order": "ferrimagnetic", "kind_of_order_is_decided_in_this_method": true, "net_moment_μB_per_formula_unit": 3.83, "magnetisation_T": 0.27, "site_moments_μB": {"Gd1": [7.12, -7.17], "Gd2": [7.47, -7.43], "Gd3": [7.2, -7.2], "Pt": [0.01, -0.05], "Cd": [0.03, -0.03]}, "spin_polarisation_at_fermi_level_percent": 18, "with_spin_orbit": {"sizes_of_spin_moments_μB": {"Gd": {"from": 7.1, "to": 7.45}}, "net_spin_moment_μB_per_formula_unit": 3.8}, "without_it_on_the_same_k_points": {"sizes_of_spin_moments_μB": {"Gd": {"from": 7.13, "to": 7.49}}, "net_spin_moment_μB_per_formula_unit": 3.84}, "list_of_orders": [{"order": "the ground state's order (spins opposed in 1/4 of the Gd1–Gd2 pairs at 3.57 Å)", "energy_meV_per_magnetic_atom": -28}, {"order": "spins opposed in 3/4 of the Gd1–Gd2 pairs at 3.57 Å", "energy_meV_per_magnetic_atom": -23}, {"order": "spins opposed in 5/12 of the Gd1–Gd2 pairs at 3.57 Å", "energy_meV_per_magnetic_atom": -21}, {"order": "spins opposed in 2/3 of the Gd1–Gd2 pairs at 3.57 Å", "energy_meV_per_magnetic_atom": -20}, {"order": "spins opposed in all of the Gd1–Gd2 pairs at 3.57 Å", "energy_meV_per_magnetic_atom": -0.4}, {"order": "parallel spins", "energy_meV_per_magnetic_atom": 0}]}, "structure": {"cell": {"a": 13.822}, "sites": [["Gd", "16e", 0.1015, 0.1015, 0.1015], ["Gd", "24f", 0.3139, 0, 0], ["Gd", "24g", 0.5589, 0.25, 0.25], ["Pt", "16e", 0.893, 0.893, 0.893], ["Cd", "16e", 0.33, 0.33, 0.33]], "relaxed_in": "r²SCAN", "starting_structure": "a calculated one from the Open Quantum Materials Database"}, "ground_state": {"method": "r²SCAN", "program": "dft", "energy_above_hull_meV_per_atom": 3}, "notes_on_the_results": {"notes": ["By their coarse meshes of k-points, the list's energies can be several meV off.", "Spins are opposed in 1/4 of the Gd1–Gd2 pairs at 3.54 Å and in half of the Gd2–Gd2 pairs at 3.64 Å.", "This is the lowest state found from 74 collinear starts. The list's distances and energies, per Gd, are from rougher runs with fewer k-points, on the structure relaxed from parallel spins. With the two compared states relaxed and with the full k-points, this state lies 31 meV per Gd below parallel spins. The list leaves out further states, from −19.0 up.", "In its magnetic order, a distortion strains the crystal by up to 0.7% and shifts atoms by up to 0.04 Å, which is averaged out in the structure that is given."]}}